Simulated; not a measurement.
{"formula": "W2CoIr5", "space_group": "Amm2", "property": "orbital make-up of the electronic states", "method": {"name": "r²SCAN, with Löwdin's projections of the states", "program": "our DFT code", "known_error": "In our tests on 61 crystals, our DFT code and VASP agreed within 0.05 eV on a centre and 1 point on a share nine times in ten, but another choice of orbitals often changes a share by 10 to 60% of itself, and typically moves a centre by 0.1 eV, or by 0.3 for an early metal's d and 0.7 for a metal's p."}, "notes": ["Our DFT code projects the states on free atoms' orbitals, made orthogonal by Löwdin's method, and our own script averages over energy, so counts and shares are approximate.", "A shell's centre is the mean energy of the middle 80% of its filled states, over all its element's atoms, and its marks are the means around their 10% and 90% points. Its count includes its share of the bonds, so a formally empty shell has one too.", "Energies are from the Fermi level, and states are counted down to −12 eV, or −17 for W 5d. A shell may have gaps between its marks, so its centre is a mean and needn't be a level. Weight in a distant band can pull a mark far out, and the centre too.", "Densities of states are of both spins, and are converged to about 5%, except beside narrow peaks and in dips. Those at the Fermi level are averaged over about 0.1 eV, so beside a steep edge they take in its tail.", "The rest of the states lies in shells that aren't named, such as most elements' outer s, or in no orbital, as between the atoms. Most metals' empty p shells aren't projected on, so their neighbours' counts and shares take in part of that weight.", "These states are calculated without spin–orbit coupling, which would split Ir 5d and W 5d.", "The remaining notes are on the crystal's structure and ground state.", "r²SCAN puts the magnetic metals Cr, Fe and Co too low in energy beside many of their compounds, so one that has been made can seem unstable, most of all where that element is among its competing phases.", "r²SCAN can give a metal moments that are too large, or that the real one lacks, and can choose the wrong order."], "values": {"filled_shells": {"W 5d": {"electrons_per_atom": 4.9, "centre_eV": -3.96, "lower_mark_eV": -7.0, "upper_mark_eV": -1.3}, "Co 3d": {"electrons_per_atom": 7.7, "centre_eV": -2.75, "lower_mark_eV": -5.1, "upper_mark_eV": -1.1}, "Ir 5d": {"electrons_per_atom": 7.9, "centre_eV": -4.14, "lower_mark_eV": -6.9, "upper_mark_eV": -1.4}}, "states_at_the_fermi_level_per_eV_per_atom": 0.6, "mean_states_per_eV_per_atom_in_ranges_from_the_fermi_level": {"−1.5 to 0 eV": 0.63, "−0.3 to 0 eV": 0.42, "0 to 0.3 eV": 0.62, "0 to 1.5 eV": 0.86}, "shares_at_the_fermi_level_percent": {"Ir 5d": 53, "W 5d": 23, "Co 3d": 15, "the rest": 8}, "states_at_the_fermi_level_per_eV_per_atom_of_its_element": {"W 5d": 0.55, "Co 3d": 0.74, "Ir 5d": 0.51}}, "structure": {"cell": {"a": 4.364, "b": 5.468, "c": 9.454}, "sites": [["W", "2a", 0, 0, 0], ["W", "2b", 0.5, 0, 0.3375], ["Co", "2a", 0, 0, 0.5002], ["Ir", "2b", 0.5, 0, 0.8307], ["Ir", "4d", 0, 0.2485, 0.7522], ["Ir", "4e", 0.5, 0.2467, 0.5793]], "relaxed_in": "r²SCAN", "starting_structure": "a calculated one from the Open Quantum Materials Database"}, "ground_state": {"method": "r²SCAN", "program": "our DFT code", "energy_above_hull_meV_per_atom": 18, "magnetic_order": "antiferromagnetic"}, "notes_on_the_results": {"notes": ["Within 1.5 eV of the Fermi level the density of states, per eV and atom and averaged over about 0.1 eV, is highest (1.12) at the lower end of that range. Within 1.5 eV of the Fermi level it is lowest (0.37) at −0.45 eV."]}, "run_times": {"this_property": ["Our DFT code, r²SCAN single point with density of states (16 atoms, 224 k-points, 1,260-point k-mesh for the density of states, spin-polarised): 2.4 min on 16 vCPUs (AMD EPYC)."]}}